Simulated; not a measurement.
{"formula": "Ti4MoCo3", "space_group": "P4/mmm", "property": "magnetic ground state among collinear orders", "method": {"name": "r²SCAN", "program": "dft", "known_error": "On metals of V to Ni other than oxides and halides in our tests, it told rightly whether a magnet has a net moment or is an antiferromagnet in 82 of 96, made strong magnets' net moments 14% too large on average, and gave moments to 13 of 22 that have no magnetic order. Its competing phases and elements may have used one too. Put on one zero, their energies agreed within 0.13 meV per atom in nine of ten, but about one magnetic run in fifty ended in another state."}, "notes": ["The moments are spins alone, and a site's is that within a sphere whose radius is about 0.4 of its atom's shortest bond.", "A label such as Ti1 counts that element's sites, in the structure's order.", "The polarisation is averaged over about 0.1 eV.", "Moments that are too large can reverse the polarisation's sign, as they do in iron.", "r²SCAN puts the magnetic metals Cr, Fe and Co too low in energy beside many of their compounds, so one that has been made can seem unstable, most of all where that element is among its competing phases.", "In our tests r²SCAN made most magnetic metals' net moments too large, a few by over half. A weak moment can be several times too large, and even a large one may not be real."], "caution": "Some of these results are doubtful; see the notes after them.", "structure": {"cell": {"a": 3.033, "c": 12.147}, "sites": [["Ti", "2g", 0, 0, 0.1316], ["Ti", "2g", 0, 0, 0.3777], ["Mo", "1c", 0.5, 0.5, 0], ["Co", "1d", 0.5, 0.5, 0.5], ["Co", "2h", 0.5, 0.5, 0.2586]], "relaxed_in": "r²SCAN", "starting_structure": "a calculated one from the Alexandria database"}, "values": {"magnetic_order": "ferromagnetic", "kind_of_order_is_decided_in_this_method": false, "net_moment_μB_per_formula_unit": 2.06, "magnetisation_T": 0.22, "site_moments_μB": {"Ti1": -0.19, "Ti2": -0.36, "Co1": 1.46, "Co2": 1.32}, "spin_polarisation_at_fermi_level_percent": 28, "list_of_orders": [{"order": "parallel spins", "energy_meV_per_magnetic_atom": 0}, {"order": "spins opposed in none of the Co1–Co2 pairs at 2.93 Å, none of the Co1–Co1 pairs at 3.03 Å and all of the Co2–Co2 pairs at 6.28 Å", "energy_meV_per_magnetic_atom": 3.8}, {"order": "spins opposed in half of the Co1–Co2 pairs at 2.93 Å, none of the Co1–Co1 pairs at 3.03 Å and all of the Co2–Co2 pairs at 6.28 Å", "energy_meV_per_magnetic_atom": 25}, {"order": "spins opposed in all of the Co1–Co2 pairs at 2.93 Å, none of the Co1–Co1 pairs at 3.03 Å and all of the Co2–Co2 pairs at 6.28 Å", "energy_meV_per_magnetic_atom": 49}]}, "ground_state": {"method": "r²SCAN", "program": "dft", "energy_above_hull_meV_per_atom": 30}, "notes_on_the_results": {"notes": ["By their coarse meshes of k-points, the list's energies can be several meV off.", "The magnetic order is undecided, since the lowest states are too close to rank with confidence. One of them has opposed spins and no net moment, and the values are for another. The opposed moments on Ti are too small to count in the order's name, and over 0.5 μB they would make it ferrimagnetic.", "This is the lowest state found from 16 collinear starts. The list's distances and energies, per Co, are from rougher runs with fewer k-points, on the structure relaxed from parallel spins. With the two compared states relaxed and with the full k-points, the best other state lies 2.9 meV per Co higher. The list leaves out further states, from +50 up."]}}